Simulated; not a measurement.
{"formula": "MnAu3Zn4", "space_group": "I4/mmm", "property": "magnetocrystalline anisotropy and orbital moments", "method": {"name": "r²SCAN with spin–orbit coupling, in the projected form, by second variation, summed by tetrahedra", "program": "dft", "known_error": "On 20 ferromagnetic metals in our tests, given their measured structures and orders, it had the measured easy direction for 16 and the anisotropy constant within a factor of two for 10, but another order can reverse its sign. r²SCAN has no unique form for spins that can tilt. On 60 random magnets with small cells, in the DFT code but with smearing, older PAW data and coarser k-meshes, the spin–orbit part in its multicollinear form, which we trust less, differed from the projected form's by a median of 21%, and had the other sign for 6. In the projected form, second variation came within 10% of self-consistent runs for 56 of the 58 of those that had both."}, "notes": ["With so heavy an element, second variation can be a third off a self-consistent result.", "The anisotropy is for 0 K, and includes the dipolar energy. We haven't tested the orbital moments against measurements.", "An element's sites are numbered as they come in the structure.", "The remaining notes are on the crystal's structure and ground state.", "r²SCAN can give a metal moments that are too large, or that the real one lacks, and can choose the wrong order."], "structure": {"cell": {"a": 4.568, "c": 11.8}, "sites": [["Mn", "2a", 0, 0, 0], ["Au", "2b", 0, 0, 0.5], ["Au", "4e", 0, 0, 0.2374], ["Zn", "8g", 0, 0.5, 0.1241]], "relaxed_in": "r²SCAN", "starting_structure": "a calculated one from the Alexandria database"}, "values": {"anisotropy_constant_MJ_per_m3": -0.44, "anisotropy_energy_meV_per_magnetic_atom": -0.34, "easy_plane_at_right_angles_to": "c", "direction_is_clear_of_the_k_point_error": true, "field_that_turns_it_out_of_the_plane_T": 2.9, "spin_magnetisation_T": 0.39, "orbital_moments_μB": {"spins along c": {"Mn": 0.023, "Au1": 0.01, "Au2": 0.004}, "spins along a": {"Mn": -0.002, "Au1": 0.009, "Au2": 0.011}}}, "ground_state": {"method": "r²SCAN", "program": "dft", "energy_above_hull_meV_per_atom": 28, "magnetic_order": "ferromagnetic"}, "notes_on_the_results": {"notes": ["Spin–orbit coupling is added to the collinear state by second variation. In r²SCAN the spin moments within atomic spheres are Mn 4.03 μB.", "The spins lie in the plane at right angles to c. Along c they cost 0.341 meV per magnetic atom more, so K = −0.44 MJ/m³, to within about 0.07 from the k-points and how they are summed.", "In meV per magnetic atom, the energy along a less that along c is made of −0.315 from spin–orbit coupling in second variation with smearing, −0.008 from removing the smearing and −0.019 from the dipolar fields between the atoms (without a sample's shape). Half the change in each element's spin–orbit energy is Mn −0.010, Au −0.179, Zn −0.060. That splits what two elements cause together equally between them, and would add up to the first part if second order were exact.", "Orbital moments are means over a site's atoms, projected on orthogonalised (Löwdin) atomic orbitals, in second variation, and positive where parallel to the atom's spin.", "As a magnet it has no easy axis, and so no magnetic hardness.", "The dipolar part is summed over the spin density of the run without spin–orbit coupling. It leaves out each atom's field on itself, taking an atom to be all the points that lie nearest to it. With touching spheres as the atoms, it would be −0.020 meV per magnetic atom, in place of −0.019.", "In its projected form, r²SCAN sees the spin density only along the direction that is being tested, so a tilt of the spins away from that direction has no exchange field.", "The finest k-mesh has 11,664 points. The directions' energies are summed on it by tetrahedra, which have no smearing but converge more slowly with the k-mesh. The density, the spin and orbital moments and the elements' shares have a Gaussian smearing of 0.1 eV. The PAW data and the cutoff, of 528 eV, are the defaults of the DFT code."]}, "run_times": {"this_property": ["r²SCAN single point (8 atoms, 432 k-points, spin-polarised): 18 s on 4 vCPUs (Intel Xeon).", "NumPy and SciPy, dipolar sum over the spin density: 4 s on 4 vCPUs (Intel Xeon).", "r²SCAN single point with force-theorem magnetic anisotropy, continued from the converged state, 2 runs (8 atoms, 432 k-points, spin-polarised): 2.5 min (3,456-point k-mesh for the non-self-consistent bands) and 6.2 min (11,664-point k-mesh for the non-self-consistent bands) on 4 vCPUs (Intel Xeon).", "Together these used 36 vCPU-minutes."]}}